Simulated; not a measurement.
{"formula": "CsPbMnCl6", "space_group": "P1", "property": "relaxed structure and formation energy", "method": {"name": "r²SCAN+U+rVV10 (U = 1.7 eV on Mn)", "program": "dft", "known_error": "On oxides and halides with a U in our tests, it missed measured formation enthalpies by 0.03 eV per atom and volumes by 2% on average. Its competing phases and elements may have used any of our builds. Put on one zero, their energies agreed within 0.13 meV per atom in nine of ten, but about one magnetic run in fifty ended in another state."}, "notes": ["A learned potential took the relaxation's first steps, and DFT finished it. No distortion of lower symmetry was looked for, except any that an order of spins or orbitals brings, so the crystal may be unstable against one.", "The values with spin–orbit coupling rest on a further run, with no atom moved and the spins started along c. All the others leave it out. In our tests on four compounds of Pb, formation energies lay 0.12 eV per atom below measured enthalpies on average without the coupling, and 0.03 below with it.", "The hull is built from a list of measured and predicted phases of these elements, in the same method. Most of those were relaxed by a learned potential and then loosely by DFT, which in a few left the potential's cell as it was.", "The energies of the metals with a U, and of O₂, F₂ and Cl₂, each have a shift that is fitted to measured formation enthalpies.", "A label such as Cl1 counts that element's sites, in the structure's order.", "The formation energy is relative to bcc Cs, fcc Pb, Mn's fitted energy and Cl₂'s fitted energy.", "Our list of phases has no other structure of this formula, so none was compared.", "In our tests on five chlorides and bromides, the gap in r²SCAN with a U was up to 1.5 eV too narrow.", "r²SCAN+U+rVV10 can choose the wrong magnetic order, or give one to a crystal that really has none.", "With a U, an order of the d orbitals can distort a crystal far more than it really does."], "caution": "Some of these results are doubtful; see the notes after them.", "values": {"formation_energy_eV_per_atom": -1.542, "energy_above_hull_meV_per_atom": 46, "band_gap_eV": 0.8, "gap_is_direct": false, "least_direct_gap_eV": 0.89, "density_g_per_cm3": 4.01, "volume_Å3_per_atom": 27.96, "magnetic_order": "ferromagnetic", "kind_of_order_is_decided_in_this_method": false, "net_moment_μB_per_formula_unit": 4.0, "formation_energy_with_spin_orbit_eV_per_atom": -1.509, "band_gap_with_spin_orbit_eV": 0.81, "dimensions_of_bonding": 3, "is_polar": true, "nearest_neighbours_Å": {"Mn–Cl": 2.25, "Pb–Cl": 2.74, "Cs–Cl": 3.4}, "neighbours": {"Cs": "12 Cl at 3.40 to 4.10 Å [CsCl₁₂ anticuboctahedron]", "Pb": "5 Cl at 2.74 to 3.17 Å [1 more Cl at 3.47 Å]", "Mn": "6 Cl at 2.25 to 2.66 Å [MnCl₆ octahedron, uneven bonds, angles 84 to 94°]", "Cl1": "1 Mn at 2.25 Å and 2 Cs at 3.48 and 4.10 Å", "Cl2 and Cl5": "1 Mn at 2.30 to 2.31 Å, 1 Pb at 2.99 to 3.17 Å (Mn–Cl–Pb 82 to 105°) and 2 Cs at 3.50 to 3.70 Å", "Cl3 and Cl4": "1 Mn at 2.60 to 2.66 Å, 1 Pb at 2.74 to 2.80 Å (Mn–Cl–Pb 85 to 108°) and 2 Cs at 3.40 to 3.52 Å", "Cl6": "1 Mn at 2.37 Å, 1 Pb at 2.79 Å (Mn–Cl–Pb 90°) and 2 Cs at 3.48 and 3.68 Å"}, "shortest_distances_of_other_pairs_Å": {"Pb–Mn": 3.67}, "lowest_mixture_of_other_formulas": [{"formula": "Cs2MnCl6", "space_group": "Fm-3m", "share_of_atoms": 0.5, "formation_energy_eV_per_atom": -1.705, "structure_is_from": "the Materials Project"}, {"formula": "PbCl2", "space_group": "Pnma", "share_of_atoms": 0.333, "formation_energy_eV_per_atom": -1.389, "structure_is_from": "the Materials Project"}, {"formula": "MnCl2", "space_group": "R-3m", "share_of_atoms": 0.167, "formation_energy_eV_per_atom": -1.635, "structure_is_from": "the Materials Project"}], "energy_above_that_mixture_meV_per_atom": 46}, "structure": {"cell": {"a": 5.955, "b": 6.798, "c": 7.047, "alpha": 61.98, "beta": 87.97, "gamma": 88.52}, "sites": [["Cs", "1a", 0, 0, 0], ["Pb", "1a", 0.596, 0.3633, 0.3481], ["Mn", "1a", 0.6949, 0.6662, 0.6512], ["Cl", "1a", 0.448, 0.8457, 0.7661], ["Cl", "1a", 0.4869, 0.3455, 0.7998], ["Cl", "1a", 0.4955, 0.7923, 0.2889], ["Cl", "1a", 0.9101, 0.4983, 0.0195], ["Cl", "1a", 0.9198, 0.9781, 0.5039], ["Cl", "1a", 0.9512, 0.4873, 0.5163]], "relaxed_in": "r²SCAN+U+rVV10 (U = 1.7 eV on Mn)", "before_relaxation": {"source": "a calculated one from the Alexandria database", "space_group": "C2", "cell": {"a": 7.224, "b": 12.22, "c": 7.462, "beta": 92}, "sites": [["Cs", "2a", 0, 0, 0], ["Pb", "2b", 0, 0.6769, 0.5], ["Mn", "2b", 0, 0.3303, 0.5], ["Cl", "4c", 0.1262, 0.4622, 0.6844], ["Cl", "4c", 0.1444, 0.1975, 0.6787], ["Cl", "4c", 0.2073, 0.8187, 0.7117]]}}, "notes_on_the_results": {"notes": ["The crystal's relaxation began in space group C2 with 9 atoms in the primitive cell, and didn't keep that symmetry.", "Through its 5 Cl, Pb shares a face with 1 Mn, and corners with 2 Mn. Through its 6 Cl, Mn shares a face with 1 Pb, and corners with 2 Pb. That count leaves out Cs.", "The magnetic order is undecided, since an order that lay near or below parallel spins in rougher runs has no final run on this structure.", "Occupations of the d shells' natural orbitals, out of 1 for each spin, with U = 1.7 eV on Mn: Mn, majority 1.00 × 3, 0.99, 0.61 and minority 0.25, 0.14, 0.07, 0.06, 0.05.", "The electrons with a U may settle in several states, and this is the lowest that a search found in this cell. The orbitals with a U have less symmetry than the starting structure, and the atoms were free to follow.", "The band gap is indirect, from Γ to a point near k = (0.49, 0.5, 0.2). Both edges of the gap belong to the majority spin. The least direct gap within one spin lies at a point near k = (−0.48, 0.43, 0.16). Here k is in the reciprocal axes of the conventional cell."]}, "run_times": {"relaxation_and_ground_state": ["The learned potential PET-OMat, first guess at the structure, which DFT may not use (9 atoms): 11 s on 4 vCPUs (AMD EPYC).", "r²SCAN+U+rVV10 single point, 10 runs (9 atoms, spin-polarised): from 31 s (60 k-points, light settings) to 66 s (36 k-points) on 4 vCPUs (Intel Xeon), summing to 7.6 min.", "r²SCAN+U+rVV10 single point, 41 runs (spin-polarised): from 7 s (9 atoms, 4×4×4 k-mesh, light settings) to 87 s (18 atoms, 80 k-points) on 16 vCPUs, summing to 15 min.", "r²SCAN+U+rVV10 search for the lowest filling of the orbitals, 3 runs (spin-polarised, light settings): from 31 s (9 atoms, 8 k-points) to 61 s (18 atoms, 9 k-points) on 4 vCPUs (Intel Xeon), summing to 2.5 min.", "r²SCAN+U+rVV10 relaxation, 7 runs (spin-polarised): from 35 s (9 atoms, 60 k-points, 2 steps) to 2.3 min (18 atoms, 18 k-points, 21 steps) on 16 vCPUs, summing to 6.6 min.", "r²SCAN+U+rVV10 single point with band energies, 4 runs (9 atoms, spin-polarised): from 17 s (60 k-points, bands at 19 k-points) to 44 s (180 k-points, bands at 15 k-points) on 16 vCPUs, summing to 2.2 min.", "r²SCAN+U+rVV10+SOC single point with band energies (9 atoms, 60 k-points, bands at 19 k-points): 63 s on 16 vCPUs (Intel Xeon).", "Together these used 7.3 vCPU-hours."]}}